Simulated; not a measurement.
{"material": "amorphous La₀.₆Be₀.₄O₁.₃ on GaN", "family": "amorphous insulators on GaN and silicon carbide", "design": {"channel": "GaN", "host": "La", "guest": "Be", "share": 0.4, "nitrogen": 0}, "what": "one periodic stack of amorphous La₀.₆Be₀.₄O₁.₃ and GaN(0001), with two interfaces", "formula": "Be20Ga120La30H18N120O74", "method": "Quenched from the melt with the learned potential PET-MAD, and partly relaxed in r²SCAN with the channel's inner planes held. The barriers use this stack's line-up, HSE06 edges for the channel, and dielectric-dependent PBE0 edges for the vibrating glass. The channel is two mirrored halves, whose backs are capped with hydrogen and face each other across a gap.", "check_against_measurements": {"summary": "Barriers for holes were compared with 18 photoemission values from three groups, mostly of simple oxides on GaN. A change of insulator within one group's values was 0.63 eV off, against 1.03 eV for predicting no change, but among the metal oxides alone it was hardly better than predicting no change. Barriers for electrons failed the same check (1.6 eV off, no better than no change), and oxynitrides, the interface's own dipole and the other properties are unchecked.", "properties": {"barrier for holes": {"bar": "missed, with an error in a change of 0.63 eV, where 0.5 was allowed and predicting no change gives 1.03", "least_change_taken_as_resolved": "0.65 eV"}}, "failed": {"barrier for electrons": "an error in a change of 1.63 eV, against a bar of 0.50 and 1.60 for predicting no change"}}, "known_limit": "Against 12 measured cases on GaN and SiC, ten of this method's conduction edges were within about 0.8 eV, as often high as low. MgO's was about 3 eV too low, and that of an oxide of Al and Ti 1.5 eV too high. So a change in the barrier for electrons between insulators was no better than predicting none.", "caveats": ["By our own rule, a cell is partly crystallised if its cations' strongest Bragg peak is over half a perfect crystal's. Glassy ones have 0.15 to 0.4 of it, and some lie between.", "The hybrid's gaps of these glasses can miss those of real films by about 2 eV either way. Silica's is 9.9 eV against a measured 8.9 (Afanas'ev and Stesmans, 2000), and MgO's barriers on GaN are 2.3 eV for holes and 0.1 for electrons, against a measured 1.2 and 2.8 (Supardan and colleagues, 2019)."], "against_photoemission": "This very pair wasn't compared. In the check's La₂O₃ on GaN, the barrier for holes is 0.97 eV below one group's measured value. This design may miss by another amount.", "quench_ps": 14.1, "partly_crystallised": false, "strongest_bragg_peak_of_the_cations": 0.185, "barriers_ev": {"electrons": 1.272, "holes": 1.321}, "r2scan_gap_at_one_k_point_ev": 2.309, "largest_force_left_ev_angstrom": 0.144, "structure_from_learned_potential": {"lattice_angstrom": [[9.567, 5.524, 0.0], [-9.567, 5.524, 0.0], [0.0, 0.0, 47.125]], "sites_fractional": [["Ga", 0.9957, 0.4955, 0.5984], ["Ga", 0.1699, 0.8354, 0.5944], ["Ga", 1.0, 0.9986, 0.5959], ["Ga", 0.1724, 0.3387, 0.5937], ["Ga", 0.339, 0.6641, 0.5919], ["Ga", 0.3321, 0.1653, 0.5934], ["Ga", 0.4991, 0.4983, 0.5928], ["Ga", 0.6674, 0.8384, 0.5966], ["Ga", 0.495, 0.999, 0.5957], ["Ga", 0.6665, 0.3326, 0.594], ["Ga", 0.8314, 0.6628, 0.5971], ["Ga", 0.839, 0.1681, 0.5958], ["N", 0.1652, 0.6628, 0.5835], ["N", 0.3331, 0.0003, 0.5802], ["N", 0.1657, 0.1666, 0.5817], ["N", 0.3364, 0.4983, 0.5786], ["N", 0.5027, 0.838, 0.5812], ["N", 0.5, 0.3322, 0.5803], ["N", 0.6677, 0.6691, 0.5831], ["N", 0.8348, 1.0, 0.5818], ["N", 0.6674, 0.1647, 0.583], ["N", 0.8345, 0.4999, 0.5819], ["N", 0.998, 0.8292, 0.5827], ["N", 0.0025, 0.3364, 0.5821], ["Ga", 0.1653, 0.6653, 0.5409], ["Ga", 0.3337, 0.0, 0.5395], ["Ga", 0.1663, 0.1664, 0.5402], ["Ga", 0.3335, 0.4993, 0.5385], ["Ga", 0.5014, 0.8348, 0.54], ["Ga", 0.5, 0.3331, 0.5394], ["Ga", 0.6675, 0.6677, 0.5408], ["Ga", 0.8336, 1.0, 0.5405], ["Ga", 0.6668, 0.166, 0.5408], ["Ga", 0.8342, 0.5006, 0.5406], ["Ga", 0.9993, 0.8327, 0.5408], ["Ga", 0.0001, 0.3342, 0.5406], ["N", 0.0, 0.5, 0.5267], ["N", 0.1667, 0.8333, 0.5267], ["N", 0.0, 0.0, 0.5267], ["N", 0.1667, 0.3333, 0.5267], ["N", 0.3333, 0.6667, 0.5267], ["N", 0.3333, 0.1667, 0.5267], ["N", 0.5, 0.5, 0.5267], ["N", 0.6667, 0.8333, 0.5267], ["N", 0.5, 0.0, 0.5267], ["N", 0.6667, 0.3333, 0.5267], ["N", 0.8333, 0.6667, 0.5267], ["N", 0.8333, 0.1667, 0.5267], ["Ga", 0.0, 0.5, 0.4852], ["Ga", 0.1667, 0.8333, 0.4852], ["Ga", 0.0, 0.0, 0.4852], ["Ga", 0.1667, 0.3333, 0.4852], ["Ga", 0.3333, 0.6667, 0.4852], ["Ga", 0.3333, 0.1667, 0.4852], ["Ga", 0.5, 0.5, 0.4852], ["Ga", 0.6667, 0.8333, 0.4852], ["Ga", 0.5, 0.0, 0.4852], ["Ga", 0.6667, 0.3333, 0.4852], ["Ga", 0.8333, 0.6667, 0.4852], ["Ga", 0.8333, 0.1667, 0.4852], ["N", 0.1667, 0.6667, 0.4716], ["N", 0.3333, 1.0, 0.4716], ["N", 0.1667, 0.1667, 0.4716], ["N", 0.3333, 0.5, 0.4716], ["N", 0.5, 0.8333, 0.4716], ["N", 0.5, 0.3333, 0.4716], ["N", 0.6667, 0.6667, 0.4716], ["N", 0.8333, 1.0, 0.4716], ["N", 0.6667, 0.1667, 0.4716], ["N", 0.8333, 0.5, 0.4716], ["N", 0.0, 0.8333, 0.4716], ["N", 1.0, 0.3333, 0.4716], ["Ga", 0.1667, 0.6667, 0.43], ["Ga", 0.3333, 1.0, 0.43], ["Ga", 0.1667, 0.1667, 0.43], ["Ga", 0.3333, 0.5, 0.43], ["Ga", 0.5, 0.8333, 0.43], ["Ga", 0.5, 0.3333, 0.43], ["Ga", 0.6667, 0.6667, 0.43], ["Ga", 0.8333, 1.0, 0.43], ["Ga", 0.6667, 0.1667, 0.43], ["Ga", 0.8333, 0.5, 0.43], ["Ga", 0.0, 0.8333, 0.43], ["Ga", 1.0, 0.3333, 0.43], ["N", 0.0, 0.5, 0.4165], ["N", 0.1667, 0.8333, 0.4165], ["N", 0.0, 0.0, 0.4165], ["N", 0.1667, 0.3333, 0.4165], ["N", 0.3333, 0.6667, 0.4165], ["N", 0.3333, 0.1667, 0.4165], ["N", 0.5, 0.5, 0.4165], ["N", 0.6667, 0.8333, 0.4165], ["N", 0.5, 0.0, 0.4165], ["N", 0.6667, 0.3333, 0.4165], ["N", 0.8333, 0.6667, 0.4165], ["N", 0.8333, 0.1667, 0.4165], ["Ga", 0.0, 0.5, 0.3749], ["Ga", 0.1667, 0.8333, 0.3749], ["Ga", 0.0, 0.0, 0.3749], ["Ga", 0.1667, 0.3333, 0.3749], ["Ga", 0.3333, 0.6667, 0.3749], ["Ga", 0.3333, 0.1667, 0.3749], ["Ga", 0.5, 0.5, 0.3749], ["Ga", 0.6667, 0.8333, 0.3749], ["Ga", 0.5, 0.0, 0.3749], ["Ga", 0.6667, 0.3333, 0.3749], ["Ga", 0.8333, 0.6667, 0.3749], ["Ga", 0.8333, 0.1667, 0.3749], ["N", 0.1667, 0.6667, 0.3614], ["N", 0.3333, 1.0, 0.3614], ["N", 0.1667, 0.1667, 0.3614], ["N", 0.3333, 0.5, 0.3614], ["N", 0.5, 0.8333, 0.3614], ["N", 0.5, 0.3333, 0.3614], ["N", 0.6667, 0.6667, 0.3614], ["N", 0.8333, 1.0, 0.3614], ["N", 0.6667, 0.1667, 0.3614], ["N", 0.8333, 0.5, 0.3614], ["N", 0.0, 0.8333, 0.3614], ["N", 1.0, 0.3333, 0.3614], ["H", 0.3333, 1.0, 0.3397], ["H", 0.1667, 0.1667, 0.3397], ["H", 0.3333, 0.5, 0.3397], ["H", 0.5, 0.8333, 0.3397], ["H", 0.6667, 0.6667, 0.3397], ["H", 0.6667, 0.1667, 0.3397], ["H", 0.8333, 0.5, 0.3397], ["H", 0.0, 0.8333, 0.3397], ["H", 1.0, 0.3333, 0.3397], ["Ga", 0.0054, 0.5009, 0.9998], ["Ga", 0.1806, 0.8365, 0.999], ["Ga", 0.0035, 0.9988, 0.9987], ["Ga", 0.1629, 0.3228, 0.0011], ["Ga", 0.3393, 0.6694, 0.0036], ["Ga", 0.3358, 0.164, 0.0027], ["Ga", 0.4941, 0.4927, 0.0002], ["Ga", 0.6709, 0.8273, 0.9998], ["Ga", 0.5079, 0.9969, 1.0], ["Ga", 0.6683, 0.3347, 0.9976], ["Ga", 0.8386, 0.6665, 0.0009], ["Ga", 0.8364, 0.1626, 0.0], ["N", 0.1696, 0.6669, 0.0142], ["N", 0.3428, 0.0, 0.0141], ["N", 0.1666, 0.1606, 0.0147], ["N", 0.3291, 0.4946, 0.0138], ["N", 0.5095, 0.8338, 0.0149], ["N", 0.5039, 0.3326, 0.014], ["N", 0.6653, 0.6584, 0.0133], ["N", 0.8358, 0.9961, 0.0136], ["N", 0.671, 0.1684, 0.0121], ["N", 0.8364, 0.4984, 0.0129], ["N", 0.0091, 0.8348, 0.0126], ["N", 0.0003, 0.3316, 0.0136], ["Ga", 0.1662, 0.6668, 0.0554], ["Ga", 0.3344, 0.9993, 0.0553], ["Ga", 0.1659, 0.1654, 0.0556], ["Ga", 0.3328, 0.4987, 0.0554], ["Ga", 0.5022, 0.8344, 0.0558], ["Ga", 0.5015, 0.3338, 0.0552], ["Ga", 0.6663, 0.6656, 0.0549], ["Ga", 0.8338, 0.9995, 0.0549], ["Ga", 0.6673, 0.1674, 0.0543], ["Ga", 0.8334, 0.4993, 0.0546], ["Ga", 0.0019, 0.8344, 0.0545], ["Ga", 0.9998, 0.3333, 0.055], ["N", 0.0, 0.5, 0.0687], ["N", 0.1667, 0.8333, 0.0687], ["N", 0.0, 0.0, 0.0687], ["N", 0.1667, 0.3333, 0.0687], ["N", 0.3333, 0.6667, 0.0687], ["N", 0.3333, 0.1667, 0.0687], ["N", 0.5, 0.5, 0.0687], ["N", 0.6667, 0.8333, 0.0687], ["N", 0.5, 0.0, 0.0687], ["N", 0.6667, 0.3333, 0.0687], ["N", 0.8333, 0.6667, 0.0687], ["N", 0.8333, 0.1667, 0.0687], ["Ga", 0.0, 0.5, 0.1102], ["Ga", 0.1667, 0.8333, 0.1102], ["Ga", 0.0, 0.0, 0.1102], ["Ga", 0.1667, 0.3333, 0.1102], ["Ga", 0.3333, 0.6667, 0.1102], ["Ga", 0.3333, 0.1667, 0.1102], ["Ga", 0.5, 0.5, 0.1102], ["Ga", 0.6667, 0.8333, 0.1102], ["Ga", 0.5, 0.0, 0.1102], ["Ga", 0.6667, 0.3333, 0.1102], ["Ga", 0.8333, 0.6667, 0.1102], ["Ga", 0.8333, 0.1667, 0.1102], ["N", 0.1667, 0.6667, 0.1238], ["N", 0.3333, 1.0, 0.1238], ["N", 0.1667, 0.1667, 0.1238], ["N", 0.3333, 0.5, 0.1238], ["N", 0.5, 0.8333, 0.1238], ["N", 0.5, 0.3333, 0.1238], ["N", 0.6667, 0.6667, 0.1238], ["N", 0.8333, 1.0, 0.1238], ["N", 0.6667, 0.1667, 0.1238], ["N", 0.8333, 0.5, 0.1238], ["N", 0.0, 0.8333, 0.1238], ["N", 1.0, 0.3333, 0.1238], ["Ga", 0.1667, 0.6667, 0.1653], ["Ga", 0.3333, 1.0, 0.1653], ["Ga", 0.1667, 0.1667, 0.1653], ["Ga", 0.3333, 0.5, 0.1653], ["Ga", 0.5, 0.8333, 0.1653], ["Ga", 0.5, 0.3333, 0.1653], ["Ga", 0.6667, 0.6667, 0.1653], ["Ga", 0.8333, 1.0, 0.1653], ["Ga", 0.6667, 0.1667, 0.1653], ["Ga", 0.8333, 0.5, 0.1653], ["Ga", 0.0, 0.8333, 0.1653], ["Ga", 1.0, 0.3333, 0.1653], ["N", 0.0, 0.5, 0.1789], ["N", 0.1667, 0.8333, 0.1789], ["N", 0.0, 0.0, 0.1789], ["N", 0.1667, 0.3333, 0.1789], ["N", 0.3333, 0.6667, 0.1789], ["N", 0.3333, 0.1667, 0.1789], ["N", 0.5, 0.5, 0.1789], ["N", 0.6667, 0.8333, 0.1789], ["N", 0.5, 0.0, 0.1789], ["N", 0.6667, 0.3333, 0.1789], ["N", 0.8333, 0.6667, 0.1789], ["N", 0.8333, 0.1667, 0.1789], ["Ga", 0.0, 0.5, 0.2204], ["Ga", 0.1667, 0.8333, 0.2204], ["Ga", 0.0, 0.0, 0.2204], ["Ga", 0.1667, 0.3333, 0.2204], ["Ga", 0.3333, 0.6667, 0.2204], ["Ga", 0.3333, 0.1667, 0.2204], ["Ga", 0.5, 0.5, 0.2204], ["Ga", 0.6667, 0.8333, 0.2204], ["Ga", 0.5, 0.0, 0.2204], ["Ga", 0.6667, 0.3333, 0.2204], ["Ga", 0.8333, 0.6667, 0.2204], ["Ga", 0.8333, 0.1667, 0.2204], ["N", 0.1667, 0.6667, 0.234], ["N", 0.3333, 1.0, 0.234], ["N", 0.1667, 0.1667, 0.234], ["N", 0.3333, 0.5, 0.234], ["N", 0.5, 0.8333, 0.234], ["N", 0.5, 0.3333, 0.234], ["N", 0.6667, 0.6667, 0.234], ["N", 0.8333, 1.0, 0.234], ["N", 0.6667, 0.1667, 0.234], ["N", 0.8333, 0.5, 0.234], ["N", 0.0, 0.8333, 0.234], ["N", 1.0, 0.3333, 0.234], ["H", 0.3333, 1.0, 0.2557], ["H", 0.1667, 0.1667, 0.2557], ["H", 0.3333, 0.5, 0.2557], ["H", 0.5, 0.8333, 0.2557], ["H", 0.6667, 0.6667, 0.2557], ["H", 0.6667, 0.1667, 0.2557], ["H", 0.8333, 0.5, 0.2557], ["H", 0.0, 0.8333, 0.2557], ["H", 1.0, 0.3333, 0.2557], ["O", 0.1786, 0.7159, 0.7905], ["O", 0.9506, 0.4836, 0.6374], ["La", 0.8632, 0.2609, 0.8032], ["O", 0.6199, 0.2713, 0.8312], ["O", 0.0702, 0.8404, 0.7379], ["La", 0.1133, 0.3756, 0.8699], ["Be", 0.6165, 0.2767, 0.7982], ["O", 0.8283, 0.5139, 0.9097], ["O", 0.8168, 0.7538, 0.6961], ["O", 0.5961, 0.1612, 0.6974], ["La", 0.8437, 0.3316, 0.9311], ["O", 0.7791, 0.0272, 0.8217], ["O", 0.6719, 0.3483, 0.958], ["O", 0.9799, 0.9965, 0.9586], ["La", 0.0598, 0.2016, 0.6616], ["La", 0.7044, 0.9675, 0.9277], ["Be", 0.9667, 0.8225, 0.7611], ["Be", 0.3452, 0.0302, 0.6459], ["O", 0.5178, 0.9733, 0.9604], ["O", 0.4796, 0.4647, 0.633], ["O", 0.3751, 0.6453, 0.6287], ["O", 0.0345, 0.7158, 0.8614], ["O", 0.1975, 0.2231, 0.7567], ["O", 0.0972, 0.3505, 0.8151], ["O", 0.9654, 0.9257, 0.7826], ["O", 0.383, 0.0157, 0.735], ["Be", 0.7986, 0.4813, 0.6454], ["O", 0.778, 0.6333, 0.821], ["La", 0.5223, 0.6894, 0.8733], ["O", 0.4639, 0.8137, 0.7614], ["La", 0.4002, 0.9534, 0.7983], ["O", 0.5276, 0.6525, 0.826], ["La", 0.6379, 0.0437, 0.7376], ["O", 0.3349, 0.5611, 0.7313], ["Be", 0.927, 0.4125, 0.6683], ["O", 0.6719, 0.8514, 0.636], ["La", 0.2119, 0.0824, 0.7225], ["O", 0.3343, 0.1697, 0.964], ["O", 0.5659, 0.6445, 0.7606], ["La", 0.8738, 0.5897, 0.7209], ["O", 0.4069, 0.2941, 0.9168], ["Be", 0.41, 0.8229, 0.9484], ["O", 0.2864, 0.2842, 0.8636], ["La", 0.0356, 0.9997, 0.8948], ["Be", 0.3478, 0.4997, 0.6425], ["Be", 0.8315, 0.9793, 0.8479], ["O", 0.437, 0.9093, 0.8441], ["La", 0.295, 0.7425, 0.6612], ["O", 0.8196, 0.6403, 0.6374], ["O", 0.4681, 0.9897, 0.6354], ["O", 0.7313, 0.937, 0.8745], ["La", 0.4083, 0.074, 0.9306], ["O", 0.1403, 0.2876, 0.962], ["O", 0.0992, 0.6864, 0.6918], ["La", 0.0255, 0.8407, 0.6641], ["La", 0.2564, 0.7696, 0.8772], ["O", 0.4423, 0.8829, 0.6966], ["O", 0.98, 0.3375, 0.6876], ["O", 0.8777, 0.3161, 0.8582], ["O", 0.3072, 0.017, 0.6795], ["Be", 0.3572, 0.3522, 0.8926], ["O", 0.366, 0.6907, 0.9652], ["O", 0.2456, 0.0196, 0.8094], ["O", 0.4517, 0.4578, 0.9612], ["La", 0.5064, 0.4111, 0.8347], ["Be", 0.8512, 0.8353, 0.9508], ["La", 0.7182, 0.7858, 0.7959], ["Be", 0.7894, 0.5488, 0.7931], ["La", 0.0376, 0.7094, 0.9326], ["O", 0.849, 0.8174, 0.9166], ["O", 0.6324, 0.4129, 0.7861], ["O", 0.9921, 0.1747, 0.9136], ["O", 0.202, 0.8677, 0.633], ["O", 0.2379, 0.3191, 0.7023], ["O", 0.1104, 0.544, 0.9026], ["La", 0.4694, 0.4097, 0.7529], ["La", 0.3045, 0.5679, 0.8053], ["O", 0.4322, 0.8142, 0.9147], ["O", 0.8533, 0.1561, 0.9605], ["O", 0.3872, 0.5614, 0.6754], ["O", 0.6503, 0.358, 0.6329], ["O", 0.9114, 0.5086, 0.8015], ["La", 0.6312, 0.6706, 0.6632], ["Be", 0.4627, 0.6829, 0.7481], ["O", 0.8662, 0.183, 0.7572], ["O", 0.0131, 0.9989, 0.6345], ["O", 0.6235, 0.4098, 0.7176], ["O", 0.0103, 0.0137, 0.6959], ["Be", 0.6581, 0.3228, 0.6969], ["O", 0.611, 0.1523, 0.7825], ["La", 0.0657, 0.3359, 0.7333], ["O", 0.6143, 0.5368, 0.8767], ["Be", 0.4268, 0.0235, 0.7002], ["O", 0.9696, 0.9746, 0.8461], ["O", 0.7417, 0.9559, 0.7021], ["O", 0.0363, 0.5305, 0.7502], ["Be", 0.0367, 0.5829, 0.7807], ["O", 0.7972, 0.4275, 0.679], ["O", 0.3533, 0.4889, 0.8992], ["Be", 0.0017, 0.1572, 0.9489], ["La", 0.6521, 0.1009, 0.8603], ["La", 0.6508, 0.5383, 0.9297], ["O", 0.3703, 0.1768, 0.6324], ["La", 0.2412, 0.7615, 0.7339], ["Be", 0.3243, 0.4794, 0.702], ["O", 0.8583, 0.1733, 0.6345], ["O", 0.021, 0.5115, 0.9603], ["O", 0.8549, 0.6939, 0.9617], ["O", 0.6972, 0.8128, 0.9609], ["Be", 0.8524, 0.9113, 0.7017], ["La", 0.6699, 0.0435, 0.6622], ["Be", 0.3748, 0.3063, 0.949], ["La", 0.1423, 0.1597, 0.8033], ["Be", 0.4966, 0.3286, 0.6355], ["O", 0.852, 0.6681, 0.7678], ["La", 0.0345, 0.8059, 0.8187], ["La", 0.8299, 0.5082, 0.8608], ["O", 0.3607, 0.3886, 0.7988], ["La", 0.2387, 0.5017, 0.9392], ["O", 0.2261, 0.8484, 0.9604], ["O", 0.2025, 0.9267, 0.9039], ["O", 0.2804, 0.5955, 0.8514], ["O", 0.6425, 0.1371, 0.9075], ["O", 0.205, 0.3726, 0.6321]]}, "structure_after_r2scan": {"lattice_angstrom": [[9.567, 5.524, 0.0], [-9.567, 5.524, 0.0], [0.0, 0.0, 47.125]], "sites_fractional": [["Ga", 0.9935, 0.4962, 0.5984], ["Ga", 0.1676, 0.836, 0.5945], ["Ga", 0.9989, 0.0002, 0.5961], ["Ga", 0.1711, 0.3393, 0.594], ["Ga", 0.3364, 0.6648, 0.5921], ["Ga", 0.3307, 0.1658, 0.5935], ["Ga", 0.4974, 0.4992, 0.593], ["Ga", 0.6654, 0.8393, 0.5968], ["Ga", 0.4929, 0.9991, 0.5959], ["Ga", 0.665, 0.3336, 0.594], ["Ga", 0.8302, 0.6642, 0.5971], ["Ga", 0.8368, 0.1684, 0.5961], ["N", 0.1631, 0.6637, 0.5834], ["N", 0.3316, 0.0008, 0.5803], ["N", 0.1649, 0.1677, 0.5817], ["N", 0.3351, 0.4993, 0.5788], ["N", 0.5007, 0.8382, 0.5813], ["N", 0.4987, 0.3333, 0.5803], ["N", 0.6662, 0.67, 0.5832], ["N", 0.8333, 0.0007, 0.582], ["N", 0.6654, 0.1653, 0.583], ["N", 0.8328, 0.5009, 0.5819], ["N", 0.9967, 0.8307, 0.5826], ["N", 0.001, 0.3369, 0.5823], ["Ga", 0.1649, 0.6655, 0.541], ["Ga", 0.3336, 0.0001, 0.5396], ["Ga", 0.1661, 0.1666, 0.5403], ["Ga", 0.3334, 0.4994, 0.5387], ["Ga", 0.5012, 0.8349, 0.5402], ["Ga", 0.4998, 0.3332, 0.5395], ["Ga", 0.6673, 0.6679, 0.5409], ["Ga", 0.8334, 0.0001, 0.5407], ["Ga", 0.6664, 0.166, 0.5409], ["Ga", 0.834, 0.5008, 0.5406], ["Ga", 0.9991, 0.8329, 0.5409], ["Ga", 0.9999, 0.3343, 0.5408], ["N", 0.0, 0.5, 0.5267], ["N", 0.1667, 0.8333, 0.5267], ["N", 0.0, 0.0, 0.5267], ["N", 0.1667, 0.3333, 0.5267], ["N", 0.3333, 0.6667, 0.5267], ["N", 0.3333, 0.1667, 0.5267], ["N", 0.5, 0.5, 0.5267], ["N", 0.6667, 0.8333, 0.5267], ["N", 0.5, 0.0, 0.5267], ["N", 0.6667, 0.3333, 0.5267], ["N", 0.8333, 0.6667, 0.5267], ["N", 0.8333, 0.1667, 0.5267], ["Ga", 0.0, 0.5, 0.4852], ["Ga", 0.1667, 0.8333, 0.4852], ["Ga", 0.0, 0.0, 0.4852], ["Ga", 0.1667, 0.3333, 0.4852], ["Ga", 0.3333, 0.6667, 0.4852], ["Ga", 0.3333, 0.1667, 0.4852], ["Ga", 0.5, 0.5, 0.4852], ["Ga", 0.6667, 0.8333, 0.4852], ["Ga", 0.5, 0.0, 0.4852], ["Ga", 0.6667, 0.3333, 0.4852], ["Ga", 0.8333, 0.6667, 0.4852], ["Ga", 0.8333, 0.1667, 0.4852], ["N", 0.1667, 0.6667, 0.4716], ["N", 0.3333, 1.0, 0.4716], ["N", 0.1667, 0.1667, 0.4716], ["N", 0.3333, 0.5, 0.4716], ["N", 0.5, 0.8333, 0.4716], ["N", 0.5, 0.3333, 0.4716], ["N", 0.6667, 0.6667, 0.4716], ["N", 0.8333, 1.0, 0.4716], ["N", 0.6667, 0.1667, 0.4716], ["N", 0.8333, 0.5, 0.4716], ["N", 0.0, 0.8333, 0.4716], ["N", 1.0, 0.3333, 0.4716], ["Ga", 0.1667, 0.6667, 0.43], ["Ga", 0.3333, 1.0, 0.43], ["Ga", 0.1667, 0.1667, 0.43], ["Ga", 0.3333, 0.5, 0.43], ["Ga", 0.5, 0.8333, 0.43], ["Ga", 0.5, 0.3333, 0.43], ["Ga", 0.6667, 0.6667, 0.43], ["Ga", 0.8333, 1.0, 0.43], ["Ga", 0.6667, 0.1667, 0.43], ["Ga", 0.8333, 0.5, 0.43], ["Ga", 0.0, 0.8333, 0.43], ["Ga", 1.0, 0.3333, 0.43], ["N", 0.0, 0.5, 0.4165], ["N", 0.1667, 0.8333, 0.4165], ["N", 0.0, 0.0, 0.4165], ["N", 0.1667, 0.3333, 0.4165], ["N", 0.3333, 0.6667, 0.4165], ["N", 0.3333, 0.1667, 0.4165], ["N", 0.5, 0.5, 0.4165], ["N", 0.6667, 0.8333, 0.4165], ["N", 0.5, 0.0, 0.4165], ["N", 0.6667, 0.3333, 0.4165], ["N", 0.8333, 0.6667, 0.4165], ["N", 0.8333, 0.1667, 0.4165], ["Ga", 0.0, 0.5, 0.3749], ["Ga", 0.1667, 0.8333, 0.3749], ["Ga", 0.0, 0.0, 0.3749], ["Ga", 0.1667, 0.3333, 0.3749], ["Ga", 0.3333, 0.6667, 0.3749], ["Ga", 0.3333, 0.1667, 0.3749], ["Ga", 0.5, 0.5, 0.3749], ["Ga", 0.6667, 0.8333, 0.3749], ["Ga", 0.5, 0.0, 0.3749], ["Ga", 0.6667, 0.3333, 0.3749], ["Ga", 0.8333, 0.6667, 0.3749], ["Ga", 0.8333, 0.1667, 0.3749], ["N", 0.1667, 0.6667, 0.3614], ["N", 0.3333, 1.0, 0.3614], ["N", 0.1667, 0.1667, 0.3614], ["N", 0.3333, 0.5, 0.3614], ["N", 0.5, 0.8333, 0.3614], ["N", 0.5, 0.3333, 0.3614], ["N", 0.6667, 0.6667, 0.3614], ["N", 0.8333, 1.0, 0.3614], ["N", 0.6667, 0.1667, 0.3614], ["N", 0.8333, 0.5, 0.3614], ["N", 0.0, 0.8333, 0.3614], ["N", 1.0, 0.3333, 0.3614], ["H", 0.3333, 1.0, 0.3397], ["H", 0.1667, 0.1667, 0.3397], ["H", 0.3333, 0.5, 0.3397], ["H", 0.5, 0.8333, 0.3397], ["H", 0.6667, 0.6667, 0.3397], ["H", 0.6667, 0.1667, 0.3397], ["H", 0.8333, 0.5, 0.3397], ["H", 0.0, 0.8333, 0.3397], ["H", 1.0, 0.3333, 0.3397], ["Ga", 0.002, 0.502, 0.9998], ["Ga", 0.1787, 0.836, 0.999], ["Ga", 0.0012, 0.001, 0.998], ["Ga", 0.1606, 0.3248, 0.0012], ["Ga", 0.3385, 0.6707, 0.0031], ["Ga", 0.3336, 0.1663, 0.0023], ["Ga", 0.4923, 0.494, 0.0003], ["Ga", 0.6682, 0.8292, 0.0003], ["Ga", 0.5051, 0.0004, 0.0006], ["Ga", 0.6661, 0.3368, 0.9975], ["Ga", 0.8359, 0.6683, 0.0007], ["Ga", 0.8337, 0.164, 0.9995], ["N", 0.1682, 0.6674, 0.0143], ["N", 0.3388, 0.0013, 0.014], ["N", 0.1643, 0.162, 0.0145], ["N", 0.3278, 0.4962, 0.0139], ["N", 0.5072, 0.8362, 0.015], ["N", 0.5018, 0.3336, 0.0141], ["N", 0.6636, 0.6602, 0.0135], ["N", 0.8347, 0.9984, 0.0136], ["N", 0.6697, 0.1708, 0.0124], ["N", 0.8343, 0.5007, 0.013], ["N", 0.008, 0.8368, 0.0121], ["N", 0.9974, 0.3328, 0.0137], ["Ga", 0.166, 0.6668, 0.0553], ["Ga", 0.3339, 0.9997, 0.0552], ["Ga", 0.1655, 0.1654, 0.0554], ["Ga", 0.3325, 0.499, 0.0553], ["Ga", 0.5019, 0.8345, 0.0558], ["Ga", 0.5013, 0.3339, 0.0551], ["Ga", 0.666, 0.6657, 0.0549], ["Ga", 0.8338, 0.0, 0.0547], ["Ga", 0.6674, 0.1679, 0.0543], ["Ga", 0.833, 0.4997, 0.0545], ["Ga", 0.002, 0.8349, 0.0542], ["Ga", 0.9993, 0.3334, 0.0549], ["N", 0.0, 0.5, 0.0687], ["N", 0.1667, 0.8333, 0.0687], ["N", 0.0, 0.0, 0.0687], ["N", 0.1667, 0.3333, 0.0687], ["N", 0.3333, 0.6667, 0.0687], ["N", 0.3333, 0.1667, 0.0687], ["N", 0.5, 0.5, 0.0687], ["N", 0.6667, 0.8333, 0.0687], ["N", 0.5, 0.0, 0.0687], ["N", 0.6667, 0.3333, 0.0687], ["N", 0.8333, 0.6667, 0.0687], ["N", 0.8333, 0.1667, 0.0687], ["Ga", 0.0, 0.5, 0.1102], ["Ga", 0.1667, 0.8333, 0.1102], ["Ga", 0.0, 0.0, 0.1102], ["Ga", 0.1667, 0.3333, 0.1102], ["Ga", 0.3333, 0.6667, 0.1102], ["Ga", 0.3333, 0.1667, 0.1102], ["Ga", 0.5, 0.5, 0.1102], ["Ga", 0.6667, 0.8333, 0.1102], ["Ga", 0.5, 0.0, 0.1102], ["Ga", 0.6667, 0.3333, 0.1102], ["Ga", 0.8333, 0.6667, 0.1102], ["Ga", 0.8333, 0.1667, 0.1102], ["N", 0.1667, 0.6667, 0.1238], ["N", 0.3333, 1.0, 0.1238], ["N", 0.1667, 0.1667, 0.1238], ["N", 0.3333, 0.5, 0.1238], ["N", 0.5, 0.8333, 0.1238], ["N", 0.5, 0.3333, 0.1238], ["N", 0.6667, 0.6667, 0.1238], ["N", 0.8333, 1.0, 0.1238], ["N", 0.6667, 0.1667, 0.1238], ["N", 0.8333, 0.5, 0.1238], ["N", 0.0, 0.8333, 0.1238], ["N", 1.0, 0.3333, 0.1238], ["Ga", 0.1667, 0.6667, 0.1653], ["Ga", 0.3333, 1.0, 0.1653], ["Ga", 0.1667, 0.1667, 0.1653], ["Ga", 0.3333, 0.5, 0.1653], ["Ga", 0.5, 0.8333, 0.1653], ["Ga", 0.5, 0.3333, 0.1653], ["Ga", 0.6667, 0.6667, 0.1653], ["Ga", 0.8333, 1.0, 0.1653], ["Ga", 0.6667, 0.1667, 0.1653], ["Ga", 0.8333, 0.5, 0.1653], ["Ga", 0.0, 0.8333, 0.1653], ["Ga", 1.0, 0.3333, 0.1653], ["N", 0.0, 0.5, 0.1789], ["N", 0.1667, 0.8333, 0.1789], ["N", 0.0, 0.0, 0.1789], ["N", 0.1667, 0.3333, 0.1789], ["N", 0.3333, 0.6667, 0.1789], ["N", 0.3333, 0.1667, 0.1789], ["N", 0.5, 0.5, 0.1789], ["N", 0.6667, 0.8333, 0.1789], ["N", 0.5, 0.0, 0.1789], ["N", 0.6667, 0.3333, 0.1789], ["N", 0.8333, 0.6667, 0.1789], ["N", 0.8333, 0.1667, 0.1789], ["Ga", 0.0, 0.5, 0.2204], ["Ga", 0.1667, 0.8333, 0.2204], ["Ga", 0.0, 0.0, 0.2204], ["Ga", 0.1667, 0.3333, 0.2204], ["Ga", 0.3333, 0.6667, 0.2204], ["Ga", 0.3333, 0.1667, 0.2204], ["Ga", 0.5, 0.5, 0.2204], ["Ga", 0.6667, 0.8333, 0.2204], ["Ga", 0.5, 0.0, 0.2204], ["Ga", 0.6667, 0.3333, 0.2204], ["Ga", 0.8333, 0.6667, 0.2204], ["Ga", 0.8333, 0.1667, 0.2204], ["N", 0.1667, 0.6667, 0.234], ["N", 0.3333, 1.0, 0.234], ["N", 0.1667, 0.1667, 0.234], ["N", 0.3333, 0.5, 0.234], ["N", 0.5, 0.8333, 0.234], ["N", 0.5, 0.3333, 0.234], ["N", 0.6667, 0.6667, 0.234], ["N", 0.8333, 1.0, 0.234], ["N", 0.6667, 0.1667, 0.234], ["N", 0.8333, 0.5, 0.234], ["N", 0.0, 0.8333, 0.234], ["N", 1.0, 0.3333, 0.234], ["H", 0.3333, 1.0, 0.2557], ["H", 0.1667, 0.1667, 0.2557], ["H", 0.3333, 0.5, 0.2557], ["H", 0.5, 0.8333, 0.2557], ["H", 0.6667, 0.6667, 0.2557], ["H", 0.6667, 0.1667, 0.2557], ["H", 0.8333, 0.5, 0.2557], ["H", 0.0, 0.8333, 0.2557], ["H", 1.0, 0.3333, 0.2557], ["O", 0.1653, 0.7307, 0.7907], ["O", 0.9465, 0.4858, 0.6373], ["La", 0.851, 0.2739, 0.8025], ["O", 0.6133, 0.2841, 0.8306], ["O", 0.0601, 0.8476, 0.7371], ["La", 0.1048, 0.3826, 0.8698], ["Be", 0.6049, 0.2858, 0.7976], ["O", 0.8163, 0.518, 0.9091], ["O", 0.8096, 0.7587, 0.6966], ["O", 0.5879, 0.1653, 0.6974], ["La", 0.8357, 0.3355, 0.9299], ["O", 0.7645, 0.038, 0.8216], ["O", 0.6678, 0.3524, 0.9583], ["O", 0.9731, 0.0001, 0.9581], ["La", 0.0519, 0.2059, 0.662], ["La", 0.6689, 0.9611, 0.9293], ["Be", 0.9568, 0.8303, 0.7603], ["Be", 0.3402, 0.0314, 0.6459], ["O", 0.503, 0.9792, 0.9614], ["O", 0.476, 0.4657, 0.6331], ["O", 0.365, 0.6441, 0.6291], ["O", 0.018, 0.7277, 0.8621], ["O", 0.1848, 0.227, 0.7564], ["O", 0.0834, 0.3591, 0.8144], ["O", 0.9523, 0.9337, 0.7816], ["O", 0.3734, 0.0207, 0.7352], ["Be", 0.7959, 0.4852, 0.6451], ["O", 0.761, 0.6443, 0.8201], ["La", 0.5123, 0.7001, 0.8715], ["O", 0.4533, 0.8148, 0.7628], ["La", 0.3867, 0.964, 0.7981], ["O", 0.5155, 0.6676, 0.8242], ["La", 0.6275, 0.0487, 0.7381], ["O", 0.3219, 0.5669, 0.7312], ["Be", 0.9242, 0.4208, 0.6687], ["O", 0.6647, 0.852, 0.6362], ["La", 0.2034, 0.0891, 0.7225], ["O", 0.3309, 0.175, 0.9638], ["O", 0.5638, 0.6546, 0.7566], ["La", 0.8624, 0.5935, 0.7212], ["O", 0.402, 0.3053, 0.9162], ["Be", 0.3708, 0.8274, 0.9508], ["O", 0.2883, 0.3128, 0.8623], ["La", 0.0124, 0.9999, 0.8949], ["Be", 0.3437, 0.5014, 0.6428], ["Be", 0.8178, 0.9895, 0.8473], ["O", 0.4225, 0.9198, 0.8442], ["La", 0.2916, 0.7469, 0.6617], ["O", 0.8179, 0.6435, 0.6374], ["O", 0.4632, 0.9902, 0.6356], ["O", 0.719, 0.9449, 0.8745], ["La", 0.3987, 0.0794, 0.9291], ["O", 0.1318, 0.2915, 0.9625], ["O", 0.0924, 0.6884, 0.6919], ["La", 0.0234, 0.846, 0.6647], ["La", 0.2415, 0.777, 0.8766], ["O", 0.4351, 0.8867, 0.6976], ["O", 0.976, 0.3449, 0.6879], ["O", 0.8655, 0.3227, 0.859], ["O", 0.2999, 0.0177, 0.6794], ["Be", 0.3628, 0.375, 0.8916], ["O", 0.3625, 0.6952, 0.9647], ["O", 0.2325, 0.0301, 0.81], ["O", 0.4483, 0.4619, 0.9617], ["La", 0.4982, 0.426, 0.8325], ["Be", 0.8407, 0.8402, 0.9505], ["La", 0.7039, 0.7979, 0.7932], ["Be", 0.7781, 0.56, 0.7931], ["La", 0.0248, 0.7111, 0.9318], ["O", 0.8284, 0.8155, 0.9167], ["O", 0.6236, 0.4222, 0.7849], ["O", 0.996, 0.1918, 0.9134], ["O", 0.1971, 0.8686, 0.6331], ["O", 0.2313, 0.3246, 0.7026], ["O", 0.095, 0.5472, 0.9026], ["La", 0.4585, 0.4178, 0.7514], ["La", 0.2887, 0.5781, 0.8045], ["O", 0.4038, 0.8301, 0.9157], ["O", 0.8419, 0.1554, 0.9598], ["O", 0.3842, 0.5645, 0.6755], ["O", 0.6479, 0.3611, 0.6326], ["O", 0.9014, 0.5237, 0.8033], ["La", 0.6277, 0.6705, 0.6633], ["Be", 0.4528, 0.6891, 0.747], ["O", 0.8546, 0.1911, 0.7573], ["O", 0.0108, 0.0039, 0.6347], ["O", 0.6142, 0.4145, 0.7163], ["O", 0.0032, 0.0192, 0.6957], ["Be", 0.6511, 0.3274, 0.6962], ["O", 0.5984, 0.1607, 0.7821], ["La", 0.057, 0.3409, 0.7337], ["O", 0.597, 0.5404, 0.8762], ["Be", 0.4188, 0.0269, 0.7005], ["O", 0.9581, 0.9896, 0.8455], ["O", 0.7372, 0.9645, 0.7029], ["O", 0.025, 0.5343, 0.752], ["Be", 0.0236, 0.5955, 0.7816], ["O", 0.7923, 0.433, 0.6789], ["O", 0.3527, 0.5077, 0.9002], ["Be", 0.9938, 0.1625, 0.9483], ["La", 0.6403, 0.1085, 0.8599], ["La", 0.6414, 0.5459, 0.9289], ["O", 0.3688, 0.1783, 0.6324], ["La", 0.2303, 0.7674, 0.7344], ["Be", 0.3149, 0.4848, 0.7021], ["O", 0.8512, 0.1743, 0.6348], ["O", 0.0119, 0.514, 0.9604], ["O", 0.849, 0.7, 0.9617], ["O", 0.6896, 0.8169, 0.9615], ["Be", 0.8454, 0.9164, 0.7017], ["La", 0.6639, 0.0462, 0.6628], ["Be", 0.372, 0.3124, 0.9486], ["La", 0.1304, 0.1699, 0.8033], ["Be", 0.4938, 0.3302, 0.6354], ["O", 0.8477, 0.6759, 0.7677], ["La", 0.0183, 0.817, 0.8188], ["La", 0.8185, 0.5136, 0.86], ["O", 0.3496, 0.4027, 0.7969], ["La", 0.2268, 0.5053, 0.9393], ["O", 0.2264, 0.8403, 0.96], ["O", 0.1842, 0.9339, 0.9048], ["O", 0.2679, 0.6043, 0.8511], ["O", 0.6306, 0.1421, 0.9076], ["O", 0.2027, 0.3716, 0.6323]]}, "definitions": "The barrier for holes is the channel's valence edge less the insulator's, and that for electrons is the insulator's conduction edge less the channel's. By our own rule, the glass's valence edge passes over one filled level for every 20 anions, which in oxides usually puts it 0.2 to 0.7 eV under the highest, and with nitrogen can put it further. Its conduction edge passes over up to as many empty levels that are spread over fewer than ten atoms.", "run_times": ["r²SCAN and HSE06 on the channel's crystal (4 atoms): 11 s on 16 vCPUs (Intel Xeon).", "melt, quench and vibrations of the glass with PET-MAD, 6 runs (108 atoms): 2,262 to 2,686 s each on 4 vCPUs (AMD EPYC).", "r²SCAN relaxation of the glass in the DFT code, 6 runs (108 atoms): 210 to 685 s each on 16 vCPUs (AMD EPYC, Intel Xeon).", "levels of the glass in the DFT code, once with HSE06 and twice with dielectric-dependent PBE0, 6 runs (108 atoms): 259 to 440 s each on 16 vCPUs (AMD EPYC, Intel Xeon).", "melt and quench of the insulator on the channel with PET-MAD, 10 runs (292 atoms): 584 to 3,236 s each on 16 vCPUs (AMD EPYC, Intel Xeon).", "r²SCAN relaxation of the stack in the DFT code, 10 runs (382 atoms): 507 to 2,260 s each on 16 vCPUs (Intel Xeon)."]}